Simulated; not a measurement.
{"formula": "Ca4RhSn", "space_group": "C2/c", "property": "relaxed structure and formation energy", "method": {"name": "r²SCAN", "program": "dft", "known_error": "On alloys and other crystals with few anions or none in our tests, it missed measured formation enthalpies by 0.05 eV per atom and volumes by 1.5% on average. Its competing phases and elements may have used any of our builds. Put on one zero, their energies agreed within 0.13 meV per atom in nine of ten, but about one magnetic run in fifty ended in another state."}, "notes": ["In our tests the cohesive energies of 22 transition metals missed by 0.4 eV per atom on average, and a compound carries its elements' errors in proportion.", "The states at the Fermi level are averaged over about 0.1 eV.", "A label such as Ca1 counts that element's sites, in the structure's order.", "The formation energy is relative to fcc Ca, fcc Rh and grey Sn.", "Our list of phases has no other structure of this formula, so none was compared.", "r²SCAN puts grey tin, the reference for Sn, about 0.1 eV per atom too far below white tin, the metal (against the real difference in Mehl et al., arXiv:2010.07168). So a metal's formation energy can be about 0.1 eV too high for each Sn atom, as our fit to measured intermetallics also finds, with a wide scatter. That changes its energy above the hull only where elemental Sn is a competing phase."], "values": {"formation_energy_eV_per_atom": -0.521, "energy_above_hull_meV_per_atom": 36, "cohesive_energy_eV_per_atom": 3.36, "band_gap_eV": 0.0, "states_at_fermi_level_per_eV_per_atom": 0.4, "unenhanced_sommerfeld_coefficient_mJ_per_K2_per_mol_of_atoms": 0.94, "density_g_per_cm3": 3.52, "volume_Å3_per_atom": 30.04, "magnetic_order": "antiferromagnetic", "kind_of_order_is_decided_in_this_method": true, "net_moment_μB_per_formula_unit": 0.0, "dimensions_of_bonding": 3, "is_polar": false, "nearest_neighbours_Å": {"Ca–Rh": 2.93, "Ca–Sn": 3.24}, "neighbours": {"Ca1": "2 Rh at 2.96 and 3.00 Å, 2 Sn at 3.24 and 3.28 Å and 7 Ca at 3.52 to 3.78 Å", "Ca2": "2 Rh at 2.93 and 2.99 Å (64° apart), 2 Sn at 3.32 and 3.34 Å and 7 Ca at 3.52 to 3.74 Å", "Rh": "8 Ca at 2.93 to 3.00 Å and 2 Rh at 3.13 Å", "Sn": "8 Ca at 3.24 to 3.34 Å"}, "lowest_mixture_of_other_formulas": [{"formula": "Ca2Sn", "space_group": "Pnma", "share_of_atoms": 0.375, "formation_energy_eV_per_atom": -0.766, "structure_is_from": "the Materials Project"}, {"formula": "Ca5Rh2Sn", "space_group": "I4/mcm", "share_of_atoms": 0.333, "formation_energy_eV_per_atom": -0.518, "structure_is_by_analogy": true}, {"formula": "Ca5Rh2", "space_group": "C2/c", "share_of_atoms": 0.292, "formation_energy_eV_per_atom": -0.333, "structure_is_from": "Alexandria"}], "energy_above_that_mixture_meV_per_atom": 36}, "structure": {"cell": {"a": 9.239, "b": 13.961, "c": 6.262, "beta": 116.82}, "sites": [["Ca", "8f", 0.1151, 0.1684, 0.0728], ["Ca", "8f", 0.2146, 0.4373, 0.3147], ["Rh", "4e", 0, 0.0025, 0.25], ["Sn", "4e", 0, 0.6357, 0.25]], "relaxed_in": "r²SCAN", "before_relaxation": {"source": "a calculated one from the Alexandria database", "space_group": "C2/c", "cell": {"a": 9.197, "b": 13.966, "c": 6.208, "beta": 114.81}, "sites": [["Ca", "8f", 0.1144, 0.1678, 0.0678], ["Ca", "8f", 0.2144, 0.4348, 0.3259], ["Rh", "4e", 0, 0.0022, 0.25], ["Sn", "4e", 0, 0.6348, 0.25]]}}, "notes_on_the_results": {"notes": ["DFT reaches this structure both by itself and after a learned potential has taken the relaxation's first steps. No distortion of lower symmetry was looked for, except any that an order of spins or orbitals brings, so the crystal may be unstable against one.", "The hull is built from a list of measured and predicted phases of these elements, in the same method. Most of those were relaxed by a learned potential and then loosely by DFT, which in a few left the potential's cell as it was. Unlike the crystal, the competing phases and elements weren't searched for opposed orders of spins that no one atom holds, which could lower some of them.", "Each spin is spread over several atoms or lies between them. The spin density's absolute value adds up to 0.68 μB per formula unit, and the moments within atomic spheres, without their signs, to 0.09. The state that counts as parallel spins has a net moment of 0.30 μB per formula unit, though part of that state's own spin density is opposed, so that its absolute value adds up to 0.43. DFT often gives a metal weak moments that the real one lacks, so this one's may not be real.", "Its bands and formation energy have no values with spin–orbit coupling, since the run with it ended with other moments than the run without, which may or may not be the coupling's doing. Those runs have no gap, with the coupling or without it."]}, "run_times": {"relaxation_and_ground_state": ["The learned potential PET-MAD, first guess at the structure, which DFT may not use (12 atoms): 11 s on 4 vCPUs (AMD EPYC).", "r²SCAN single point, 3 runs (12 atoms): from 13 s (96 k-points, light settings) to 29 s (24 k-points, spin-polarised) on 4 vCPUs (AMD EPYC), summing to 70 s.", "r²SCAN single point, 9 runs (12 atoms, spin-polarised): from 11 s to 51 s (both of those: 96 k-points, light settings) on 16 vCPUs (AMD EPYC), summing to 4.1 min.", "r²SCAN relaxation, 2 runs (12 atoms, spin-polarised): 17 s (45 k-points, 3 steps) and 44 s (105 k-points, 6 steps) on 16 vCPUs (AMD EPYC).", "r²SCAN single point, 21 runs (spin-polarised): from 20 s (12 atoms, 48 k-points, light settings) to 15 min (24 atoms, 120 k-points) on 4 vCPUs (Intel Xeon), summing to 72 min.", "r²SCAN single point, 3 runs (24 atoms, spin-polarised): from 10 min (144 k-points) to 30 min (288 k-points) on 16 vCPUs (Intel Xeon), summing to 68 min.", "r²SCAN single point (24 atoms, 144 k-points, spin-polarised): 12 min on 16 vCPUs (Intel Xeon).", "r²SCAN single point with band energies (24 atoms, 120 k-points, bands at 124 k-points, spin-polarised): 2.6 min on 16 vCPUs (Intel Xeon).", "r²SCAN single point with density of states (24 atoms, 40 k-points, 320-point k-mesh for the density of states, spin-polarised): 1.7 min on 16 vCPUs (Intel Xeon).", "r²SCAN+SOC single point with density of states (24 atoms, 40 k-points, 320-point k-mesh for the density of states): 48 min on 16 vCPUs (Intel Xeon).", "Together these used 42 vCPU-hours."]}}